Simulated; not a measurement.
{"step": "HI* → H* + I*", "face": "Cu(111)", "about": "Part of a network of reactions for the thermal atomic layer deposition of Cu on itself. The slab was cut from the crystal at rev-vdW-DF2's lattice (a = 3.608 Å), and is 6.2 Å thick, with its lowest 50% of atoms held. In rev-vdW-DF2's tests of this slab with Cl, CO and an adatom, a finer k-mesh than the energies' moved an energy of adsorption by up to 0.02 eV (1.4%), a wider cell (where the site was the same) by 0.03 eV (2.2%), and more held layers by 0.04 eV (3.0%), where the percentages are of those energies' mean size.", "method": "Plane-wave PAW DFT in our DFT code. rev-vdW-DF2 made the structures and vibrations, from starts that learned potentials proposed, and r²SCAN+rVV10, optB88-vdW and RPBE are single points on those structures. optB88-vdW is close kin to rev-vdW-DF2, so their agreement shows little, and RPBE has no dispersion, so it binds large fragments too weakly. A star marks what is adsorbed. Each fragment is alone in its cell on a clean face, where a film that grows is crowded and rough. Energies are electronic, with no zero-point energy unless they say so. The slab is Cu64, with its lowest 32 atoms held, in a cell of 0.90 nm² by 22.5 Å, with a dipole correction. Its k-mesh is 2×2 shifted for structures and 4×4 shifted for energies, which are extrapolated from a Gaussian smearing of 0.2 eV. Each energy had a search for lower electronic states. rev-vdW-DF2's also tested for a magnet, and the other methods have spin only where it found one. Wavenumbers are with the slab held still, so by the reduced mass the stretch of a bond to one of its atoms is too low, by up to about half where that atom is much the lighter. Reactants and products are each at their lowest found, and apart, from runs that aren't among those timed here. Free molecules and solids were relaxed in rev-vdW-DF2 too, in cells and meshes of their own, and each method has one cutoff for them and the slab. Atoms count as bonded within 1.22 times the sum of their covalent radii plus 0.1 Å, and hollows of different stacking aren't told apart.", "search": "The learned potential PET-MAD began 18 scans and 40 guesses with the bonds half made, and refined the lowest, which it also tried at 24 other places. Another learned potential climbed from 32 copies of the lowest tops. DFT tried 1 of the lowest paths, and a lower one may exist. Moves between sites and conformers are taken to be faster than the step. One calculator jumped between all these structures, which is the likely cause of any warning on its trajectory's energy.", "known_errors": ["Against 15 barriers of small molecules on Ru, Rh, Ir and NiAl, derived from measurements (three are those of functionals that match molecular beams, one of them RPBE), the mean absolute error was 0.41 eV (46% of the mean size) in rev-vdW-DF2, 0.50 (55%) in r²SCAN+rVV10, 0.35 (39%) in optB88-vdW and 0.16 (18%) in RPBE. On average rev-vdW-DF2 put the 7 from the gas 0.56 eV (77%) too low, the 5 splittings on the surface 0.29 eV (31%) too low and the 3 recombinations 0.28 eV (22%) too high. In rev-vdW-DF2, 29 differences between them of over 0.2 eV (0.87 on average) were 58% off, and 86% had the right sign. So rev-vdW-DF2 missed our pass mark (0.2 eV and 25%, with differences under 50% off and 85% right in sign). RPBE met it. Trends between faces are barely tested. No measured case had a halogen, a precursor or a large ligand, or was on Mo or a silicide.", "A random 162 steps were searched again on PET-MAD alone, about three times as hard and from another seed. In rev-vdW-DF2 its top was over 0.1 eV lower (about 14% of a typical barrier) in 24, and that much higher in 11. Only 10 of the lower ones were converged saddles that lead to the products, and those were at most 0.5 eV lower.", "As a test of the program alone, VASP made r²SCAN+rVV10 single points on the same structures for 1099 steps of smaller fragments without spin. Its barriers differed from our DFT code's by a mean 0.004 eV (0.6% of their mean size), and by at most 0.03."], "outcome": "On the lowest proposed path DFT couldn't converge this step's saddle, so the barrier is only an estimate, which may be too high or too low. The top is no stationary point: DFT relaxed it with its reacting coordinates held where PET-MAD's path was highest, and with springs on any other bond within the adsorbate that was about to part. ", "reaction_energy_eV": {"rev-vdW-DF2": -1.59, "r²SCAN+rVV10": -1.93, "optB88-vdW": -1.54, "RPBE": -1.44, "range": "0.49 eV, 30% of their mean size (0.39 eV without RPBE)", "signs": "agree"}, "in_rev-vdW-DF2": {"apart": {"HI*": "I to 1 Cu", "H*": "H to 3 Cu", "I*": "I to 3 Cu"}, "at_the_top": {"bonds_to_the_slab_Å": {"I1–Cu(s)": [2.82]}, "own_bonds_Å": {"I1–H2": 1.64}, "bader_charge_e": 0.08, "bader_charges_e": {"I1": 0.13, "H2": -0.06}, "work_function_eV": {"clean": 5.02, "with_it": 4.42}, "d_band_centre_of_the_bonded_atoms_when_clean_eV": -2.44, "largest_move_of_a_slab_atom_Å": 0.06, "wavenumbers_cm-1": "123i 9 12 48 173 2105", "structure_Å": "I1 0.00 0.00 2.83; H2 -1.01 1.05 3.59; Cu(s) -0.03 0.51 0.05"}}, "notes": ["In RPBE the reactant lies above the free molecule at this structure, so that method's rates here mean little.", "No barrier was sought between the gas and its adsorbed state."], "run_times": ["a search for a fragment's poses with the learned potential PET-MAD (66 atoms): 184 s on 16 vCPUs (AMD EPYC).", "a search for a step's saddles with the learned potential PET-MAD (66 atoms): 1,044 s on 16 vCPUs (Intel Xeon).", "rev-vdW-DF2 search for a saddle and its ends in our DFT code, with the learned potential PET-MAD choosing the steps (66 atoms): 1,706 s on 16 vCPUs (Intel Xeon).", "rev-vdW-DF2 relaxation of a slab in our DFT code (64 atoms): 33 s on 16 vCPUs (AMD EPYC).", "rev-vdW-DF2 single point on a slab in our DFT code, with a search for lower electronic states, 3 runs (64 to 66 atoms): 61 to 350 s each on 16 vCPUs (AMD EPYC, Intel Xeon).", "r²SCAN+rVV10 single point on a slab in our DFT code, with a search for lower electronic states, 2 runs (64 to 66 atoms): 156 to 229 s each on 16 vCPUs (AMD EPYC).", "optB88-vdW single point on a slab in our DFT code, with a search for lower electronic states, 2 runs (64 to 66 atoms): 51 to 89 s each on 16 vCPUs (AMD EPYC, Intel Xeon).", "RPBE single point on a slab in our DFT code, with a search for lower electronic states, 2 runs (64 to 66 atoms): 42 to 49 s each on 16 vCPUs (AMD EPYC).", "searches for saddles and their ends with a learned potential, and not DFT (66 atoms): 19 s on one shared H100.", "rev-vdW-DF2 force constants of an adsorbate by finite differences in our DFT code (66 atoms): 427 s on 16 vCPUs (Intel Xeon)."]}